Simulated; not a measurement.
{"series": "A film of a wurtzite-type crystal (0001), 8 cation planes thick, at the polar bulk's lattice, on Pt(111) and under W(110)", "what_changes": "the film", "about": "These values are gathered from the members' own records, and the series may have further members that aren't given here. A pair of members is compared in the methods that have both. The methods disagree on it if two put it in opposite orders, each by more than any stated margin, and it's otherwise too close to tell if one is within that margin. Signs are counted likewise. A percentage is null where the mean size is within the margin. Agreement between methods doesn't show that they're right.", "quantities": [{"quantity": "the electron barrier at the top electrode, with the polarisation pointing towards it, with HSE06's band edges, in eV", "methods_and_checks": ["Each is a shorted, periodic stack at 0 K, relaxed in r²SCAN+rVV10 in VASP from one domain, with interfaces that the learned potential PET-MAD proposed. The other methods are single points on that structure. The electrodes are strained onto the film, by amounts and in cells that can differ between members. An alloy is one ordered arrangement. A stack with an electrode of pure Fe, Co or Ni has collinear spin, and any other has no spin, even if it's magnetic. A barrier is the distance from the Fermi level to the film's band edge, extrapolated to its outermost cations along the straight line of the electrostatic potential at its middle's atoms, whose slope is the field. In a polar (001) fluorite that line is fitted with a tail from each face, which falls to 31% a plane, so its field is the one that the middle would have without the faces' distortions. The values with HSE06's edges are r²SCAN+rVV10's, moved by HSE06's shift of the edge in the film's bulk, so for one bulk their changes are r²SCAN+rVV10's own. These ideal interfaces miss our marks against measured ones, which are rough, oxidised and full of defects. Our 52 barriers with HSE06's edges are a mean of 0.6 eV (28%) off, counting three that we couldn't calculate as wholly wrong, and their changes between electrodes 0.47 eV (94%), with 71% of signs right. In GaN the Fermi level always came out too near the valence band, by up to 1.2 eV. In our own tests, HSE06 in the whole stack differed from its edges alone by a mean of 0.15 eV, and by up to 0.7 (25%). An electrode twice as thick moved two stacks' barriers by up to 0.07 eV (3%), and Quantum ESPRESSO matched VASP's PBEsol barriers to a mean of 0.01 eV (under 1%). Faces of nearly the same energy can have very different barriers, and the search can miss a lower one. Between HfO₂, Hf₀.₅Zr₀.₅O₂ and ZrO₂ on one electrode, beyond the usual shift between those films, 30% of the barriers differed by over 0.25 eV (14% of their mean), and the worst by 2.5 eV, which can reverse the change on switching. So such a difference may come from the face that was found, and not from the film or electrode."], "members": [{"member": "AlN", "note": "Its cell has 75 Å², with an electrode strained by up to 4%. It has doubts on a distorted electrode.", "HSE06's edges on r²SCAN+rVV10's line-up": 2.74}, {"member": "Al₀.₆₇Sc₀.₃₃N", "note": "Its cell has 83 Å², with an electrode strained by up to 5%. It has doubts on a distorted electrode.", "HSE06's edges on r²SCAN+rVV10's line-up": 1.78}]}, {"quantity": "the electron barrier at the top electrode, with the polarisation pointing towards it, in eV", "methods_and_checks": ["Each is a shorted, periodic stack at 0 K, relaxed in r²SCAN+rVV10 in VASP from one domain, with interfaces that the learned potential PET-MAD proposed. The other methods are single points on that structure. The electrodes are strained onto the film, by amounts and in cells that can differ between members. An alloy is one ordered arrangement. A stack with an electrode of pure Fe, Co or Ni has collinear spin, and any other has no spin, even if it's magnetic. A barrier is the distance from the Fermi level to the film's band edge, extrapolated to its outermost cations along the straight line of the electrostatic potential at its middle's atoms, whose slope is the field. In a polar (001) fluorite that line is fitted with a tail from each face, which falls to 31% a plane, so its field is the one that the middle would have without the faces' distortions. These ideal interfaces miss our marks against measured ones, which are rough, oxidised and full of defects. Our 52 barriers with HSE06's edges are a mean of 0.6 eV (28%) off, counting three that we couldn't calculate as wholly wrong, and their changes between electrodes 0.47 eV (94%), with 71% of signs right. In GaN the Fermi level always came out too near the valence band, by up to 1.2 eV. In our own tests, HSE06 in the whole stack differed from its edges alone by a mean of 0.15 eV, and by up to 0.7 (25%). An electrode twice as thick moved two stacks' barriers by up to 0.07 eV (3%), and Quantum ESPRESSO matched VASP's PBEsol barriers to a mean of 0.01 eV (under 1%). Faces of nearly the same energy can have very different barriers, and the search can miss a lower one. Between HfO₂, Hf₀.₅Zr₀.₅O₂ and ZrO₂ on one electrode, beyond the usual shift between those films, 30% of the barriers differed by over 0.25 eV (14% of their mean), and the worst by 2.5 eV, which can reverse the change on switching. So such a difference may come from the face that was found, and not from the film or electrode."], "members": [{"member": "AlN", "note": "Its cell has 75 Å², with an electrode strained by up to 4%. It has doubts on a distorted electrode.", "r²SCAN+rVV10": 2.64, "PBEsol": 2.17, "LDA": 2.26, "RPBE": 2.26, "TASK": 3.44}, {"member": "Al₀.₆₇Sc₀.₃₃N", "note": "Its cell has 83 Å², with an electrode strained by up to 5%. It has doubts on a distorted electrode.", "r²SCAN+rVV10": 1.44, "PBEsol": 1.16, "LDA": 1.11, "RPBE": 1.28, "TASK": 1.83}], "agreement": {"margin": 0.05, "all methods": {"on_each_member's_sign": {"agree": 2, "disagree": 0}, "on_each_pair's_order": {"agree": 1, "disagree": 0}}, "PBEsol against r²SCAN+rVV10": {"on_each_member's_sign": {"agree": 2, "disagree": 0}, "on_each_pair's_order": {"agree": 1, "disagree": 0}, "mean_difference": -0.375, "mean_absolute_difference_as_percent_of_the_mean_size": 18.4, "mean_absolute_difference_in_changes_between_members_as_percent_of_their_mean_size": 15.8}, "LDA against r²SCAN+rVV10": {"on_each_member's_sign": {"agree": 2, "disagree": 0}, "on_each_pair's_order": {"agree": 1, "disagree": 0}, "mean_difference": -0.355, "mean_absolute_difference_as_percent_of_the_mean_size": 17.4, "mean_absolute_difference_in_changes_between_members_as_percent_of_their_mean_size": 4.2}, "RPBE against r²SCAN+rVV10": {"on_each_member's_sign": {"agree": 2, "disagree": 0}, "on_each_pair's_order": {"agree": 1, "disagree": 0}, "mean_difference": -0.27, "mean_absolute_difference_as_percent_of_the_mean_size": 13.2, "mean_absolute_difference_in_changes_between_members_as_percent_of_their_mean_size": 18.3}, "TASK against r²SCAN+rVV10": {"on_each_member's_sign": {"agree": 2, "disagree": 0}, "on_each_pair's_order": {"agree": 1, "disagree": 0}, "mean_difference": 0.595, "mean_absolute_difference_as_percent_of_the_mean_size": 29.2, "mean_absolute_difference_in_changes_between_members_as_percent_of_their_mean_size": 34.2}}}, {"quantity": "the electron barrier at the top electrode, with the polarisation pointing away from it, with HSE06's band edges, in eV", "methods_and_checks": ["Each is a shorted, periodic stack at 0 K, relaxed in r²SCAN+rVV10 in VASP from one domain, with interfaces that the learned potential PET-MAD proposed. The other methods are single points on that structure. The electrodes are strained onto the film, by amounts and in cells that can differ between members. An alloy is one ordered arrangement. A stack with an electrode of pure Fe, Co or Ni has collinear spin, and any other has no spin, even if it's magnetic. A barrier is the distance from the Fermi level to the film's band edge, extrapolated to its outermost cations along the straight line of the electrostatic potential at its middle's atoms, whose slope is the field. In a polar (001) fluorite that line is fitted with a tail from each face, which falls to 31% a plane, so its field is the one that the middle would have without the faces' distortions. The values with HSE06's edges are r²SCAN+rVV10's, moved by HSE06's shift of the edge in the film's bulk, so for one bulk their changes are r²SCAN+rVV10's own. These ideal interfaces miss our marks against measured ones, which are rough, oxidised and full of defects. Our 52 barriers with HSE06's edges are a mean of 0.6 eV (28%) off, counting three that we couldn't calculate as wholly wrong, and their changes between electrodes 0.47 eV (94%), with 71% of signs right. In GaN the Fermi level always came out too near the valence band, by up to 1.2 eV. In our own tests, HSE06 in the whole stack differed from its edges alone by a mean of 0.15 eV, and by up to 0.7 (25%). An electrode twice as thick moved two stacks' barriers by up to 0.07 eV (3%), and Quantum ESPRESSO matched VASP's PBEsol barriers to a mean of 0.01 eV (under 1%). Faces of nearly the same energy can have very different barriers, and the search can miss a lower one. Between HfO₂, Hf₀.₅Zr₀.₅O₂ and ZrO₂ on one electrode, beyond the usual shift between those films, 30% of the barriers differed by over 0.25 eV (14% of their mean), and the worst by 2.5 eV, which can reverse the change on switching. So such a difference may come from the face that was found, and not from the film or electrode."], "members": [{"member": "AlN", "note": "Its cell has 75 Å², with an electrode strained by up to 4%. It has doubts on a distorted electrode.", "HSE06's edges on r²SCAN+rVV10's line-up": 2.79}, {"member": "Al₀.₆₇Sc₀.₃₃N", "note": "Its cell has 83 Å², with an electrode strained by up to 5%. It has doubts on a distorted electrode.", "HSE06's edges on r²SCAN+rVV10's line-up": 1.36}]}, {"quantity": "the electron barrier at the top electrode, with the polarisation pointing away from it, in eV", "methods_and_checks": ["Each is a shorted, periodic stack at 0 K, relaxed in r²SCAN+rVV10 in VASP from one domain, with interfaces that the learned potential PET-MAD proposed. The other methods are single points on that structure. The electrodes are strained onto the film, by amounts and in cells that can differ between members. An alloy is one ordered arrangement. A stack with an electrode of pure Fe, Co or Ni has collinear spin, and any other has no spin, even if it's magnetic. A barrier is the distance from the Fermi level to the film's band edge, extrapolated to its outermost cations along the straight line of the electrostatic potential at its middle's atoms, whose slope is the field. In a polar (001) fluorite that line is fitted with a tail from each face, which falls to 31% a plane, so its field is the one that the middle would have without the faces' distortions. These ideal interfaces miss our marks against measured ones, which are rough, oxidised and full of defects. Our 52 barriers with HSE06's edges are a mean of 0.6 eV (28%) off, counting three that we couldn't calculate as wholly wrong, and their changes between electrodes 0.47 eV (94%), with 71% of signs right. In GaN the Fermi level always came out too near the valence band, by up to 1.2 eV. In our own tests, HSE06 in the whole stack differed from its edges alone by a mean of 0.15 eV, and by up to 0.7 (25%). An electrode twice as thick moved two stacks' barriers by up to 0.07 eV (3%), and Quantum ESPRESSO matched VASP's PBEsol barriers to a mean of 0.01 eV (under 1%). Faces of nearly the same energy can have very different barriers, and the search can miss a lower one. Between HfO₂, Hf₀.₅Zr₀.₅O₂ and ZrO₂ on one electrode, beyond the usual shift between those films, 30% of the barriers differed by over 0.25 eV (14% of their mean), and the worst by 2.5 eV, which can reverse the change on switching. So such a difference may come from the face that was found, and not from the film or electrode."], "members": [{"member": "AlN", "note": "Its cell has 75 Å², with an electrode strained by up to 4%. It has doubts on a distorted electrode.", "r²SCAN+rVV10": 2.7, "PBEsol": 2.23, "LDA": 2.32, "RPBE": 2.3, "TASK": 3.49}, {"member": "Al₀.₆₇Sc₀.₃₃N", "note": "Its cell has 83 Å², with an electrode strained by up to 5%. It has doubts on a distorted electrode.", "r²SCAN+rVV10": 1.02, "PBEsol": 0.79, "LDA": 0.76, "RPBE": 0.88, "TASK": 1.36}], "agreement": {"margin": 0.05, "all methods": {"on_each_member's_sign": {"agree": 2, "disagree": 0}, "on_each_pair's_order": {"agree": 1, "disagree": 0}}, "PBEsol against r²SCAN+rVV10": {"on_each_member's_sign": {"agree": 2, "disagree": 0}, "on_each_pair's_order": {"agree": 1, "disagree": 0}, "mean_difference": -0.35, "mean_absolute_difference_as_percent_of_the_mean_size": 18.8, "mean_absolute_difference_in_changes_between_members_as_percent_of_their_mean_size": 14.3}, "LDA against r²SCAN+rVV10": {"on_each_member's_sign": {"agree": 2, "disagree": 0}, "on_each_pair's_order": {"agree": 1, "disagree": 0}, "mean_difference": -0.32, "mean_absolute_difference_as_percent_of_the_mean_size": 17.2, "mean_absolute_difference_in_changes_between_members_as_percent_of_their_mean_size": 7.1}, "RPBE against r²SCAN+rVV10": {"on_each_member's_sign": {"agree": 2, "disagree": 0}, "on_each_pair's_order": {"agree": 1, "disagree": 0}, "mean_difference": -0.27, "mean_absolute_difference_as_percent_of_the_mean_size": 14.5, "mean_absolute_difference_in_changes_between_members_as_percent_of_their_mean_size": 15.5}, "TASK against r²SCAN+rVV10": {"on_each_member's_sign": {"agree": 2, "disagree": 0}, "on_each_pair's_order": {"agree": 1, "disagree": 0}, "mean_difference": 0.565, "mean_absolute_difference_as_percent_of_the_mean_size": 30.4, "mean_absolute_difference_in_changes_between_members_as_percent_of_their_mean_size": 26.8}}}, {"quantity": "the upward polarisation in the film's middle, as a share of the bulk's at the same strain, after relaxing from the upward state", "methods_and_checks": ["Each is a shorted, periodic stack at 0 K, relaxed in r²SCAN+rVV10 in VASP from one domain, with interfaces that the learned potential PET-MAD proposed. The other methods are single points on that structure. The electrodes are strained onto the film, by amounts and in cells that can differ between members. An alloy is one ordered arrangement. A stack with an electrode of pure Fe, Co or Ni has collinear spin, and any other has no spin, even if it's magnetic. The barriers' changes on switching also miss our mark. Eight are a mean of 0.7 eV (130%) from measured ones, which is worse than guessing no change. SrRuO₃'s screening length on BaTiO₃ is 2.1 and 3.4 times two measured ones. An electrode twice as thick moved two stacks' changes by 0.05 eV (14 and 10%). Faces of nearly the same energy can have very different barriers, and the search can miss a lower one. Between HfO₂, Hf₀.₅Zr₀.₅O₂ and ZrO₂ on one electrode, beyond the usual shift between those films, 30% of the barriers differed by over 0.25 eV (14% of their mean), and the worst by 2.5 eV, which can reverse the change on switching. So such a difference may come from the face that was found, and not from the film or electrode."], "members": [{"member": "AlN", "note": "Its cell has 75 Å², with an electrode strained by up to 4%. It has doubts on a distorted electrode.", "r²SCAN+rVV10": 0.98}, {"member": "Al₀.₆₇Sc₀.₃₃N", "note": "Its cell has 83 Å², with an electrode strained by up to 5%. It has doubts on a distorted electrode.", "r²SCAN+rVV10": 0.98}]}, {"quantity": "the downward polarisation in the film's middle, as a share of the bulk's at the same strain, after relaxing from the downward state", "methods_and_checks": ["Each is a shorted, periodic stack at 0 K, relaxed in r²SCAN+rVV10 in VASP from one domain, with interfaces that the learned potential PET-MAD proposed. The other methods are single points on that structure. The electrodes are strained onto the film, by amounts and in cells that can differ between members. An alloy is one ordered arrangement. A stack with an electrode of pure Fe, Co or Ni has collinear spin, and any other has no spin, even if it's magnetic. The barriers' changes on switching also miss our mark. Eight are a mean of 0.7 eV (130%) from measured ones, which is worse than guessing no change. SrRuO₃'s screening length on BaTiO₃ is 2.1 and 3.4 times two measured ones. An electrode twice as thick moved two stacks' changes by 0.05 eV (14 and 10%). Faces of nearly the same energy can have very different barriers, and the search can miss a lower one. Between HfO₂, Hf₀.₅Zr₀.₅O₂ and ZrO₂ on one electrode, beyond the usual shift between those films, 30% of the barriers differed by over 0.25 eV (14% of their mean), and the worst by 2.5 eV, which can reverse the change on switching. So such a difference may come from the face that was found, and not from the film or electrode."], "members": [{"member": "AlN", "note": "Its cell has 75 Å², with an electrode strained by up to 4%. It has doubts on a distorted electrode.", "r²SCAN+rVV10": 1.01}, {"member": "Al₀.₆₇Sc₀.₃₃N", "note": "Its cell has 83 Å², with an electrode strained by up to 5%. It has doubts on a distorted electrode.", "r²SCAN+rVV10": 1.06}]}, {"quantity": "the top electrode's electron barrier with the polarisation pointing away from it, less that with it pointing towards it, in eV", "methods_and_checks": ["Each is a shorted, periodic stack at 0 K, relaxed in r²SCAN+rVV10 in VASP from one domain, with interfaces that the learned potential PET-MAD proposed. The other methods are single points on that structure. The electrodes are strained onto the film, by amounts and in cells that can differ between members. An alloy is one ordered arrangement. A stack with an electrode of pure Fe, Co or Ni has collinear spin, and any other has no spin, even if it's magnetic. A barrier is the distance from the Fermi level to the film's band edge, extrapolated to its outermost cations along the straight line of the electrostatic potential at its middle's atoms, whose slope is the field. In a polar (001) fluorite that line is fitted with a tail from each face, which falls to 31% a plane, so its field is the one that the middle would have without the faces' distortions. A cubic electrode on a perovskite starts from one registry in both polarities, and otherwise each polarity has its own lowest interfaces. A change in their bonding can outweigh the imperfect screening, and reverse the sign. The barriers' changes on switching also miss our mark. Eight are a mean of 0.7 eV (130%) from measured ones, which is worse than guessing no change. SrRuO₃'s screening length on BaTiO₃ is 2.1 and 3.4 times two measured ones. An electrode twice as thick moved two stacks' changes by 0.05 eV (14 and 10%). Faces of nearly the same energy can have very different barriers, and the search can miss a lower one. Between HfO₂, Hf₀.₅Zr₀.₅O₂ and ZrO₂ on one electrode, beyond the usual shift between those films, 30% of the barriers differed by over 0.25 eV (14% of their mean), and the worst by 2.5 eV, which can reverse the change on switching. So such a difference may come from the face that was found, and not from the film or electrode."], "members": [{"member": "AlN", "note": "Its cell has 75 Å², with an electrode strained by up to 4%. It has doubts on a distorted electrode.", "r²SCAN+rVV10": 0.05, "PBEsol": 0.05, "LDA": 0.06, "RPBE": 0.03, "TASK": 0.05}, {"member": "Al₀.₆₇Sc₀.₃₃N", "note": "Its cell has 83 Å², with an electrode strained by up to 5%. It has doubts on a distorted electrode.", "r²SCAN+rVV10": -0.42, "PBEsol": -0.37, "LDA": -0.35, "RPBE": -0.39, "TASK": -0.47}], "agreement": {"margin": 0.05, "all methods": {"on_each_member's_sign": {"agree": 1, "disagree": 0, "too_close_to_tell": 1}, "on_each_pair's_order": {"agree": 1, "disagree": 0}}, "PBEsol against r²SCAN+rVV10": {"on_each_member's_sign": {"agree": 1, "disagree": 0, "too_close_to_tell": 1}, "on_each_pair's_order": {"agree": 1, "disagree": 0}, "mean_difference": 0.025, "mean_absolute_difference_as_percent_of_the_mean_size": 10.6, "mean_absolute_difference_in_changes_between_members_as_percent_of_their_mean_size": 10.6}, "LDA against r²SCAN+rVV10": {"on_each_member's_sign": {"agree": 1, "disagree": 0, "too_close_to_tell": 1}, "on_each_pair's_order": {"agree": 1, "disagree": 0}, "mean_difference": 0.04, "mean_absolute_difference_as_percent_of_the_mean_size": 17.0, "mean_absolute_difference_in_changes_between_members_as_percent_of_their_mean_size": 12.8}, "RPBE against r²SCAN+rVV10": {"on_each_member's_sign": {"agree": 1, "disagree": 0, "too_close_to_tell": 1}, "on_each_pair's_order": {"agree": 1, "disagree": 0}, "mean_difference": 0.005, "mean_absolute_difference_as_percent_of_the_mean_size": 10.6, "mean_absolute_difference_in_changes_between_members_as_percent_of_their_mean_size": 10.6}, "TASK against r²SCAN+rVV10": {"on_each_member's_sign": {"agree": 1, "disagree": 0, "too_close_to_tell": 1}, "on_each_pair's_order": {"agree": 1, "disagree": 0}, "mean_difference": -0.025, "mean_absolute_difference_as_percent_of_the_mean_size": 10.6, "mean_absolute_difference_in_changes_between_members_as_percent_of_their_mean_size": 10.6}}}, {"quantity": "the top electrode's effective screening length, in Å", "methods_and_checks": ["Each is a shorted, periodic stack at 0 K, relaxed in r²SCAN+rVV10 in VASP from one domain, with interfaces that the learned potential PET-MAD proposed. The other methods are single points on that structure. The electrodes are strained onto the film, by amounts and in cells that can differ between members. An alloy is one ordered arrangement. A stack with an electrode of pure Fe, Co or Ni has collinear spin, and any other has no spin, even if it's magnetic. A barrier is the distance from the Fermi level to the film's band edge, extrapolated to its outermost cations along the straight line of the electrostatic potential at its middle's atoms, whose slope is the field. In a polar (001) fluorite that line is fitted with a tail from each face, which falls to 31% a plane, so its field is the one that the middle would have without the faces' distortions. The effective screening length is ε₀ times the barrier's change on switching, over the displacement field's. A cubic electrode on a perovskite starts from one registry in both polarities, and otherwise each polarity has its own lowest interfaces. A change in their bonding can outweigh the imperfect screening, and reverse the sign. The barriers' changes on switching also miss our mark. Eight are a mean of 0.7 eV (130%) from measured ones, which is worse than guessing no change. SrRuO₃'s screening length on BaTiO₃ is 2.1 and 3.4 times two measured ones. An electrode twice as thick moved two stacks' changes by 0.05 eV (14 and 10%). Faces of nearly the same energy can have very different barriers, and the search can miss a lower one. Between HfO₂, Hf₀.₅Zr₀.₅O₂ and ZrO₂ on one electrode, beyond the usual shift between those films, 30% of the barriers differed by over 0.25 eV (14% of their mean), and the worst by 2.5 eV, which can reverse the change on switching. So such a difference may come from the face that was found, and not from the film or electrode."], "members": [{"member": "AlN", "note": "Its cell has 75 Å², with an electrode strained by up to 4%. It has doubts on a distorted electrode.", "r²SCAN+rVV10": 0.002}, {"member": "Al₀.₆₇Sc₀.₃₃N", "note": "Its cell has 83 Å², with an electrode strained by up to 5%. It has doubts on a distorted electrode.", "r²SCAN+rVV10": -0.017}]}, {"quantity": "the built-in voltage, as the top's electron barrier less the bottom's at no displacement field, in V", "methods_and_checks": ["Each is a shorted, periodic stack at 0 K, relaxed in r²SCAN+rVV10 in VASP from one domain, with interfaces that the learned potential PET-MAD proposed. The other methods are single points on that structure. The electrodes are strained onto the film, by amounts and in cells that can differ between members. An alloy is one ordered arrangement. A stack with an electrode of pure Fe, Co or Ni has collinear spin, and any other has no spin, even if it's magnetic. A barrier is the distance from the Fermi level to the film's band edge, extrapolated to its outermost cations along the straight line of the electrostatic potential at its middle's atoms, whose slope is the field. In a polar (001) fluorite that line is fitted with a tail from each face, which falls to 31% a plane, so its field is the one that the middle would have without the faces' distortions. The four built-in voltages that we checked against measurements were a mean of 1.3 V (about 190%) off, and two had the wrong sign. Faces of nearly the same energy can have very different barriers, and the search can miss a lower one. Between HfO₂, Hf₀.₅Zr₀.₅O₂ and ZrO₂ on one electrode, beyond the usual shift between those films, 30% of the barriers differed by over 0.25 eV (14% of their mean), and the worst by 2.5 eV, which can reverse the change on switching. So such a difference may come from the face that was found, and not from the film or electrode."], "members": [{"member": "AlN", "note": "Its cell has 75 Å², with an electrode strained by up to 4%. It has doubts on a distorted electrode.", "r²SCAN+rVV10": -0.76, "PBEsol": -0.73, "LDA": -0.74, "RPBE": -0.72, "TASK": -0.87}, {"member": "Al₀.₆₇Sc₀.₃₃N", "note": "Its cell has 83 Å², with an electrode strained by up to 5%. It has doubts on a distorted electrode.", "r²SCAN+rVV10": -0.76, "PBEsol": -0.7, "LDA": -0.7, "RPBE": -0.69, "TASK": -0.88}], "agreement": {"margin": 0.05, "all methods": {"on_each_member's_sign": {"agree": 2, "disagree": 0}, "on_each_pair's_order": {"agree": 0, "disagree": 0, "too_close_to_tell": 1}}, "PBEsol against r²SCAN+rVV10": {"on_each_member's_sign": {"agree": 2, "disagree": 0}, "on_each_pair's_order": {"agree": 0, "disagree": 0, "too_close_to_tell": 1}, "mean_difference": 0.045, "mean_absolute_difference_as_percent_of_the_mean_size": 5.9, "mean_absolute_difference_in_changes_between_members_as_percent_of_their_mean_size": null}, "LDA against r²SCAN+rVV10": {"on_each_member's_sign": {"agree": 2, "disagree": 0}, "on_each_pair's_order": {"agree": 0, "disagree": 0, "too_close_to_tell": 1}, "mean_difference": 0.04, "mean_absolute_difference_as_percent_of_the_mean_size": 5.3, "mean_absolute_difference_in_changes_between_members_as_percent_of_their_mean_size": null}, "RPBE against r²SCAN+rVV10": {"on_each_member's_sign": {"agree": 2, "disagree": 0}, "on_each_pair's_order": {"agree": 0, "disagree": 0, "too_close_to_tell": 1}, "mean_difference": 0.055, "mean_absolute_difference_as_percent_of_the_mean_size": 7.2, "mean_absolute_difference_in_changes_between_members_as_percent_of_their_mean_size": null}, "TASK against r²SCAN+rVV10": {"on_each_member's_sign": {"agree": 2, "disagree": 0}, "on_each_pair's_order": {"agree": 0, "disagree": 0, "too_close_to_tell": 1}, "mean_difference": -0.115, "mean_absolute_difference_as_percent_of_the_mean_size": 15.1, "mean_absolute_difference_in_changes_between_members_as_percent_of_their_mean_size": null}}}, {"quantity": "the energy polarised upwards less downwards, in J/m²", "methods_and_checks": ["Each is a shorted, periodic stack at 0 K, relaxed in r²SCAN+rVV10 in VASP from one domain, with interfaces that the learned potential PET-MAD proposed. The other methods are single points on that structure. The electrodes are strained onto the film, by amounts and in cells that can differ between members. An alloy is one ordered arrangement. A stack with an electrode of pure Fe, Co or Ni has collinear spin, and any other has no spin, even if it's magnetic. These energies have no measured values to be checked against. Faces of nearly the same energy can have very different barriers, and the search can miss a lower one. Between HfO₂, Hf₀.₅Zr₀.₅O₂ and ZrO₂ on one electrode, beyond the usual shift between those films, 30% of the barriers differed by over 0.25 eV (14% of their mean), and the worst by 2.5 eV, which can reverse the change on switching. So such a difference may come from the face that was found, and not from the film or electrode."], "members": [{"member": "AlN", "note": "Its cell has 75 Å², with an electrode strained by up to 4%. It has doubts on a distorted electrode.", "r²SCAN+rVV10": 2.8, "PBEsol": 2.76, "LDA": 2.82, "RPBE": 2.67}, {"member": "Al₀.₆₇Sc₀.₃₃N", "note": "Its cell has 83 Å², with an electrode strained by up to 5%. It has doubts on a distorted electrode.", "r²SCAN+rVV10": 1.81, "PBEsol": 1.85, "LDA": 1.85, "RPBE": 1.86}], "agreement": {"margin": 0.03, "all methods": {"on_each_member's_sign": {"agree": 2, "disagree": 0}, "on_each_pair's_order": {"agree": 1, "disagree": 0}}, "PBEsol against r²SCAN+rVV10": {"on_each_member's_sign": {"agree": 2, "disagree": 0}, "on_each_pair's_order": {"agree": 1, "disagree": 0}, "mean_difference": 0.0, "mean_absolute_difference_as_percent_of_the_mean_size": 1.7, "mean_absolute_difference_in_changes_between_members_as_percent_of_their_mean_size": 8.1}, "LDA against r²SCAN+rVV10": {"on_each_member's_sign": {"agree": 2, "disagree": 0}, "on_each_pair's_order": {"agree": 1, "disagree": 0}, "mean_difference": 0.03, "mean_absolute_difference_as_percent_of_the_mean_size": 1.3, "mean_absolute_difference_in_changes_between_members_as_percent_of_their_mean_size": 2.0}, "RPBE against r²SCAN+rVV10": {"on_each_member's_sign": {"agree": 2, "disagree": 0}, "on_each_pair's_order": {"agree": 1, "disagree": 0}, "mean_difference": -0.04, "mean_absolute_difference_as_percent_of_the_mean_size": 3.9, "mean_absolute_difference_in_changes_between_members_as_percent_of_their_mean_size": 18.2}}}]}